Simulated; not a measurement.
{"formula": "CuInS2", "space_group": "I-42d", "property": "relaxed structure and ground state", "method": {"name": "RPBE", "program": "dft", "in_general": "The crystal is relaxed with density functional theory in a plane-wave PAW code, using RPBE, a GGA functional, with spin. DFT starts from a learned potential's guess (PET-MAD or PET-OMat) where that lies near the starting structure, and from the starting structure too where the guess goes far. A few collinear magnetic orders are tried wherever a moment survives, and the relaxation keeps the starting symmetry unless such an order lowers it. All this is at 0 K, for perfectly ordered crystals, without zero-point energy, spin–orbit coupling, a Hubbard U or long-range dispersion forces."}, "values": {"volume_Å3_per_atom": 22.67, "density_g_per_cm3": 4.44, "formation_energy_eV_per_atom": -0.448, "band_gap_eV": 0.0, "magnetic_order": "none"}, "structure": {"cell": {"a": 5.647, "c": 11.376}, "sites": [["Cu", "4a", 0, 0, 0], ["In", "4b", 0, 0, 0.5], ["S", "8d", 0.2226, 0.25, 0.125]], "relaxed_in": "RPBE", "starting_structure": "a measured one from the Crystallography Open Database", "before_relaxation": {"space_group": "I-42d", "cell": {"a": 5.523, "c": 11.12}, "sites": [["Cu", "4a", 0, 0, 0], ["In", "4b", 0, 0, 0.5], ["S", "8d", 0.214, 0.25, 0.125]]}}, "measured": ["Measured at an unlisted temperature: a = 5.523 Å and c = 11.120 Å (Brandt et al., Solid State Communications, 1973; COD 9009929). The relaxed volume is 7.0% larger. In the measured cell, the relaxed fractional coordinates put every atom within 0.05 Å of its measured place."], "notes_on_the_results": {"notes": ["Relaxed CuInS₂: space group I-42d, 8 atoms in the primitive cell, 22.67 Å³ per atom, 4.44 g/cm³", "Neighbours: Cu has 4 S at 2.37 Å [CuS₄ tetrahedron]. In has 4 S at 2.54 Å [InS₄ tetrahedron]. S has 2 Cu at 2.37 Å and 2 In at 2.54 Å. The shortest Cu–In distance is 3.99 Å.", "Formation energy: −0.448 eV per atom, from fcc Cu (space group Fm-3m), tetragonal In (space group I4/mmm) and orthorhombic S₈ (space group Fddd).", "Magnetism: no moments. No lower state came from starting with parallel spins.", "Band gap (RPBE): none, or under 0.05 eV, as the valence and conduction bands touch or nearly do. They are at most 0.01 eV apart, and the search goes no further. The density of states at the Fermi level, averaged over about 0.1 eV, is under 0.02 per eV per atom."]}, "run_times": {"this_calculation": ["RPBE single point, 5 runs (8 atoms): from 5 s (200 k-points, light settings) to 23 s (200 k-points, spin-polarised, light settings) on 4 vCPUs (Intel Xeon), summing to 72 s.", "RPBE relaxation, 2 runs (8 atoms): 9 s (200 k-points, 2 steps) and 27 s (147 k-points, 5 steps) on 4 vCPUs.", "RPBE single point with band energies, 3 runs (8 atoms, 245 k-points): from 5 s (bands at 10 k-points) to 14 s (bands at 114 k-points) on 4 vCPUs, summing to 30 s.", "RPBE single point with band energies (8 atoms, 245 k-points, bands at 393 k-points): 11 s on 16 vCPUs (AMD EPYC).", "Together these used 12 vCPU-minutes."]}}